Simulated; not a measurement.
{"material": "amorphous SiO₂/largely crystalline HfO₂ with an oxide layer of 75% Sn and 25% Ge", "family": "dipole layers between amorphous silica and largely crystalline hafnia", "design": {"dopant": "Sn", "codopant": "Ge", "share": 25}, "added_cations_1e14_per_cm2": {"Ge": 1.81, "Sn": 5.44}, "method": "Learned potentials made this structure. NEP89 quenched the two films, and PET-MAD relaxed them, and then, with every mass set to 25 u, melted the middle of the stack at 5000 K, held it at 3200 K for 4.5 ps, cooled it to 1400 K in 9 ps and then to 100 K, and relaxed it. r²SCAN at 500 eV (PAW, Γ point, dipole correction) then relaxed it for up to 12 steps, towards 0.12 eV/Å. Atoms tagged 0 stayed where the potentials put them, and those tagged 2 moved as one body. The undoped stacks' and crystalline oxides' values were calculated beforehand in the DFT code, with the same PAW files. A threshold shift is the vacuum step of a blank, which is the same stack with a layer of HfO₂, less this stack's.", "check_against_measurements": "This method missed its check: for six elements, differences between mean shifts were 0.32 V off, where 0.25 was allowed and predicting no change gives 0.44. That supports a large change's direction, and not its size. The other quantities are unchecked. No measured shift was compared for Ge. No measured shift was compared for Sn.", "limits": "There is no silicon channel, gate metal or fixed charge, and the layer was put at the interface by hand. The potentials have no explicit long-range electrostatics. PET-MAD's energies favour large dipoles more than r²SCAN's do, so it probably exaggerates differences between layers. The slab's free faces can set its gap. The melt's height is fixed by an assumed volume for each oxide, which the added thickness mostly repeats.", "note": "This is one small glass. Its step scatters from glass to glass by 0.6 to 1.2 V, depending on the layer, so only the mean of many is a prediction. A state's shares are as the DFT code divides it among the atoms, and another division would give other shares.", "zero_of_the_shifts": "The blank only adds HfO₂ to HfO₂, which should shift nothing, yet its vacuum step lies 0.26 ± 0.05 V from that of the stack with no layer, for an unknown cause. So the zero of these shifts is unsure by about that much, and those from the blank were mostly more negative than the measured ones.", "threshold_shift_of_all_cells_V": {"mean": 0.03, "standard_error": 0.074, "cells": 123, "mean_from_the_stack_with_no_layer": 0.295}, "r2SCAN": {"vacuum_step_hafnia_less_silica_eV": -1.966, "slab_gap_eV": 3.188, "highest_filled_state_shares": {"O": 0.96, "Si": 0.03, "Hf": 0.02, "Sn": 0.0, "Ge": 0.0}, "lowest_empty_state_shares": {"O": 0.59, "Si": 0.02, "Hf": 0.05, "Sn": 0.29, "Ge": 0.04}, "threshold_shift_V": 0.446, "largest_force_left_eV_per_angstrom": 0.089, "dopants": {"Ge": {"effective_coordination_number": 4.0, "oxygen_bond_angstrom": 1.745, "share_of_its_oxygens_on_Si": 0.43, "share_of_its_oxygens_on_Hf": 0.0}, "Sn": {"effective_coordination_number": 4.96, "oxygen_bond_angstrom": 2.017, "share_of_its_oxygens_on_Si": 0.23, "share_of_its_oxygens_on_Hf": 0.69}}, "Si_O_Si_bridges": 43, "oxygens_on_one_Si": 10, "O_O_bonds": 0}, "structure_from_the_learned_potentials": {"cell_angstrom": [10.5, 10.5, 29.0], "elements": "O Si O Si O O O Si O O Si Si O O Si Si O Si O Si O O O O O O Si O O Si Si O Si O O O O O O O O O Si O Si Si Si Si O O O O O O O O Si Si O O O O Si Si O O Si O O O O Si O O Hf O Hf O O O O O O O Hf Hf O Hf O O O O O O O O O O O Hf O Hf O O O Hf Hf O Hf O Hf O O O O Hf O O O O O Hf Hf Hf O Hf O Hf O O O O O Hf Hf O Hf Hf Hf O Hf O Hf O O O O O Sn Sn O Sn O O O Sn O Ge O Sn O Ge O O O O O Sn", "tags": "100110101110011100010110001110011100100000011001011110001000101100111110121121111111111222122111222222212111222122212121222111112221211222211122111111111111111111111111", "positions_angstrom": [[6.177, 1.93, 12.421], [8.084, 5.656, 6.453], [2.458, 1.23, 7.65], [3.969, 10.016, 12.302], [4.203, 6.459, 9.86], [4.621, 7.228, 5.358], [2.29, 2.694, 9.778], [8.967, 0.831, 7.038], [3.781, 6.159, 12.481], [3.663, 8.62, 11.522], [3.077, 2.343, 11.172], [7.81, 8.662, 6.655], [7.625, 8.585, 8.288], [7.906, 6.401, 10.327], [3.395, 7.058, 11.162], [6.936, 9.473, 9.403], [8.011, 5.58, 8.082], [2.859, 3.557, 5.62], [8.404, 7.239, 6.126], [7.658, 7.594, 11.34], [5.014, 1.647, 7.096], [9.193, 8.131, 11.462], [9.448, 2.767, 12.11], [6.356, 9.006, 6.023], [0.539, 3.223, 7.818], [4.599, 8.04, 7.822], [5.933, 2.802, 11.054], [9.481, 4.46, 10.129], [4.976, 4.049, 13.684], [5.016, 5.669, 5.772], [3.93, 6.607, 8.248], [6.496, 8.528, 10.619], [1.254, 7.37, 9.125], [2.109, 2.728, 12.414], [9.648, 1.973, 6.089], [4.716, 5.544, 7.35], [10.493, 10.289, 11.137], [10.43, 6.488, 8.806], [6.643, 5.344, 5.688], [5.637, 10.237, 8.611], [2.336, 6.854, 8.006], [2.965, 3.714, 7.232], [6.07, 1.26, 8.243], [7.121, 3.887, 11.128], [4.178, 5.429, 13.894], [10.417, 3.417, 6.299], [4.815, 8.59, 6.292], [9.642, 9.446, 12.312], [9.85, 0.458, 8.332], [8.346, 10.127, 9.96], [8.218, 9.995, 12.96], [3.66, 0.804, 11.302], [1.837, 7.021, 10.626], [3.967, 4.629, 5.025], [7.546, 1.38, 7.596], [0.984, 8.976, 8.897], [6.846, 9.183, 13.409], [3.644, 0.997, 6.507], [3.87, 9.921, 6.077], [9.304, 4.615, 6.068], [4.393, 3.312, 11.104], [1.226, 3.705, 5.317], [9.028, 5.786, 9.313], [8.698, 4.068, 11.496], [8.76, 9.914, 6.25], [3.258, 1.998, 5.261], [10.053, 9.976, 9.574], [7.028, 7.623, 12.846], [6.082, 2.071, 9.625], [4.994, 5.306, 20.054], [0.347, 1.131, 14.55], [2.073, 2.758, 8.184], [8.643, 10.353, 16.613], [3.26, 9.183, 22.153], [8.58, 3.776, 18.517], [8.438, 0.029, 19.943], [1.508, 8.069, 22.438], [10.334, 10.414, 18.339], [6.77, 9.007, 15.021], [10.334, 4.222, 14.59], [0.143, 8.981, 13.466], [8.442, 7.841, 20.221], [1.52, 7.771, 20.321], [10.29, 2.44, 18.539], [3.246, 1.15, 19.872], [3.174, 6.4, 19.804], [10.314, 7.89, 18.31], [10.259, 0.156, 23.541], [8.507, 4.254, 23.967], [5.006, 4.253, 23.975], [3.41, 5.111, 17.952], [8.51, 1.448, 23.916], [1.51, 9.508, 23.965], [5.002, 0.033, 20.131], [7.631, 3.501, 14.428], [8.538, 5.297, 20.029], [10.258, 9.184, 22.152], [8.507, 9.506, 23.967], [5.008, 6.696, 23.918], [3.26, 5.403, 23.543], [10.255, 1.406, 21.956], [3.26, 0.153, 23.544], [1.505, 6.697, 23.91], [1.533, 2.528, 20.293], [1.504, 1.449, 23.914], [10.3, 1.104, 19.978], [10.308, 6.414, 19.754], [6.765, 4.856, 18.229], [6.758, 0.154, 23.543], [3.261, 3.934, 22.152], [8.506, 2.818, 22.441], [1.304, 2.769, 16.649], [6.754, 3.934, 22.154], [3.26, 1.407, 21.961], [5.009, 9.504, 23.97], [1.521, 3.66, 18.403], [6.753, 6.657, 21.961], [5.02, 7.791, 16.994], [6.756, 9.185, 22.151], [10.237, 4.935, 18.212], [10.258, 6.656, 21.957], [8.507, 8.069, 22.441], [6.757, 5.402, 23.545], [10.453, 1.336, 16.624], [5.073, 7.784, 20.044], [8.627, 9.148, 18.423], [7.416, 7.508, 17.895], [6.694, 1.123, 19.897], [1.511, 4.255, 23.967], [3.259, 6.657, 21.96], [5.012, 1.447, 23.92], [8.378, 2.589, 20.229], [8.51, 6.695, 23.911], [3.37, 6.66, 16.299], [6.879, 6.399, 19.718], [10.259, 3.932, 22.152], [5.008, 8.066, 22.442], [1.51, 2.818, 22.44], [10.259, 5.403, 23.54], [1.23, 10.139, 16.496], [4.991, 3.829, 18.706], [5.795, 1.645, 15.242], [5.007, 2.816, 22.444], [6.757, 1.408, 21.96], [8.632, 2.513, 16.742], [2.786, 7.59, 18.157], [3.295, 10.214, 18.259], [8.243, 6.102, 15.436], [1.555, 9.616, 14.636], [4.905, 9.11, 18.548], [2.339, 7.949, 15.361], [6.709, 7.257, 15.951], [1.563, 5.241, 19.899], [3.349, 2.583, 18.459], [1.552, 10.489, 20.073], [7.141, 1.143, 16.584], [6.447, 2.276, 18.2], [6.136, 2.782, 13.946], [8.747, 5.29, 12.602], [1.488, 9.146, 18.421], [2.942, 5.247, 14.907], [8.726, 4.87, 14.309], [6.578, 10.175, 18.109], [5.507, 9.89, 12.845], [3.028, 10.284, 13.578], [5.079, 2.588, 20.347], [5.098, 6.4, 14.937], [0.431, 2.736, 13.415]]}, "structure_after_r2SCAN": {"cell_angstrom": [10.5, 10.5, 29.0], "elements": "O Si O Si O O O Si O O Si Si O O Si Si O Si O Si O O O O O O Si O O Si Si O Si O O O O O O O O O Si O Si Si Si Si O O O O O O O O Si Si O O O O Si Si O O Si O O O O Si O O Hf O Hf O O O O O O O Hf Hf O Hf O O O O O O O O O O O Hf O Hf O O O Hf Hf O Hf O Hf O O O O Hf O O O O O Hf Hf Hf O Hf O Hf O O O O O Hf Hf O Hf Hf Hf O Hf O Hf O O O O O Sn Sn O Sn O O O Sn O Ge O Sn O Ge O O O O O Sn", "tags": "100110101110011100010110001110011100100000011001011110001000101100111110121121111111111222122111222222212111222122212121222111112221211222211122111111111111111111111111", "positions_angstrom": [[6.115, 1.969, 12.366], [8.084, 5.656, 6.453], [2.458, 1.23, 7.65], [3.963, 10.092, 12.21], [4.208, 6.481, 9.855], [4.621, 7.228, 5.358], [2.272, 2.74, 9.772], [8.967, 0.831, 7.038], [3.799, 6.266, 12.458], [3.639, 8.707, 11.418], [3.111, 2.425, 11.13], [7.81, 8.662, 6.655], [7.625, 8.585, 8.288], [7.935, 6.416, 10.331], [3.394, 7.124, 11.127], [6.942, 9.479, 9.397], [8.011, 5.58, 8.082], [2.859, 3.557, 5.62], [8.404, 7.239, 6.126], [7.674, 7.616, 11.331], [5.014, 1.647, 7.096], [9.206, 8.16, 11.468], [9.463, 2.789, 12.071], [6.356, 9.006, 6.023], [0.539, 3.223, 7.818], [4.599, 8.04, 7.822], [5.932, 2.854, 11.001], [9.484, 4.457, 10.092], [4.914, 4.122, 13.652], [5.016, 5.669, 5.772], [3.93, 6.607, 8.248], [6.503, 8.531, 10.609], [1.252, 7.372, 9.116], [2.188, 2.85, 12.396], [9.648, 1.973, 6.089], [4.716, 5.544, 7.35], [10.5, 10.325, 11.118], [10.43, 6.488, 8.806], [6.643, 5.344, 5.688], [5.637, 10.237, 8.611], [2.336, 6.854, 8.006], [2.965, 3.714, 7.232], [6.07, 1.26, 8.243], [7.127, 3.92, 11.12], [4.169, 5.528, 13.861], [10.417, 3.417, 6.299], [4.815, 8.59, 6.292], [9.62, 9.51, 12.281], [9.85, 0.458, 8.332], [8.355, 10.123, 9.953], [8.18, 10.077, 12.867], [3.695, 0.889, 11.216], [1.832, 7.033, 10.619], [3.967, 4.629, 5.025], [7.546, 1.38, 7.596], [0.984, 8.976, 8.897], [6.837, 9.247, 13.346], [3.644, 0.997, 6.507], [3.87, 9.921, 6.077], [9.304, 4.615, 6.068], [4.411, 3.409, 11.02], [1.226, 3.705, 5.317], [9.032, 5.794, 9.301], [8.705, 4.09, 11.462], [8.76, 9.914, 6.25], [3.258, 1.998, 5.261], [10.064, 9.975, 9.564], [7.04, 7.668, 12.838], [6.1, 2.089, 9.606], [5.051, 5.618, 19.874], [0.399, 1.262, 14.457], [2.073, 2.758, 8.184], [8.705, 10.621, 16.455], [3.318, 9.539, 21.984], [8.667, 4.09, 18.345], [8.484, 0.355, 19.771], [1.566, 8.425, 22.269], [10.382, 10.687, 18.218], [6.813, 9.1, 14.961], [10.311, 4.244, 14.558], [0.071, 9.09, 13.492], [8.478, 8.173, 20.069], [1.584, 8.12, 20.149], [10.344, 2.74, 18.385], [3.307, 1.44, 19.722], [3.227, 6.696, 19.654], [10.354, 8.168, 18.159], [10.317, 0.512, 23.372], [8.565, 4.61, 23.798], [5.064, 4.609, 23.805], [3.426, 5.359, 17.828], [8.568, 1.804, 23.747], [1.568, 9.864, 23.796], [5.068, 0.344, 19.964], [7.584, 3.529, 14.338], [8.604, 5.614, 19.855], [10.316, 9.54, 21.982], [8.565, 9.862, 23.798], [5.066, 7.052, 23.748], [3.318, 5.759, 23.374], [10.313, 1.762, 21.787], [3.318, 0.509, 23.374], [1.563, 7.053, 23.741], [1.602, 2.857, 20.124], [1.562, 1.805, 23.744], [10.341, 1.421, 19.825], [10.368, 6.705, 19.593], [6.821, 5.142, 18.064], [6.816, 0.51, 23.374], [3.319, 4.29, 21.983], [8.564, 3.174, 22.272], [1.408, 2.96, 16.536], [6.812, 4.29, 21.984], [3.318, 1.763, 21.792], [5.067, 9.86, 23.801], [1.606, 3.939, 18.243], [6.811, 7.013, 21.792], [5.061, 7.965, 16.917], [6.814, 9.541, 21.982], [10.324, 5.23, 18.053], [10.316, 7.012, 21.788], [8.565, 8.425, 22.272], [6.815, 5.758, 23.376], [10.512, 1.569, 16.503], [5.121, 8.107, 19.901], [8.677, 9.43, 18.274], [7.497, 7.754, 17.755], [6.748, 1.435, 19.746], [1.569, 4.611, 23.798], [3.317, 7.013, 21.79], [5.07, 1.803, 23.75], [8.43, 2.921, 20.059], [8.568, 7.051, 23.742], [3.389, 6.882, 16.186], [6.932, 6.697, 19.565], [10.317, 4.288, 21.983], [5.066, 8.422, 22.273], [1.568, 3.174, 22.27], [10.317, 5.759, 23.371], [1.28, 10.338, 16.397], [5.048, 4.117, 18.542], [5.77, 1.713, 15.166], [5.065, 3.172, 22.274], [6.815, 1.764, 21.79], [8.691, 2.773, 16.618], [2.776, 7.827, 17.99], [3.345, 10.451, 18.148], [8.21, 6.116, 15.392], [1.54, 9.793, 14.537], [4.977, 9.39, 18.378], [2.401, 8.15, 15.189], [6.74, 7.36, 15.876], [1.611, 5.561, 19.778], [3.433, 2.844, 18.301], [1.602, 10.823, 19.924], [7.207, 1.406, 16.45], [6.476, 2.543, 18.026], [6.066, 2.85, 13.864], [8.77, 5.315, 12.564], [1.538, 9.414, 18.308], [2.924, 5.412, 14.865], [8.702, 4.887, 14.264], [6.646, 10.432, 17.959], [5.479, 9.92, 12.796], [2.998, 10.422, 13.448], [5.153, 2.921, 20.188], [5.124, 6.482, 14.898], [0.481, 2.853, 13.317]]}, "run_times": ["melt and quench of 2 cells with the learned potential PET-MAD, 64 runs (168 atoms): 3,478 to 8,667 s each on 4 vCPUs (AMD EPYC).", "r²SCAN relaxation, 128 runs (168 atoms): 98 to 833 s each on 16 vCPUs (AMD EPYC, Intel Xeon).", "HSE06 single point, 4 runs (168 atoms): 520 to 907 s each on 16 vCPUs (AMD EPYC, Intel Xeon)."]}